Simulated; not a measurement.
{"formula": "La4Pt3Au", "space_group": "Pmm2", "property": "relaxed structure and formation energy", "method": {"name": "r²SCAN", "program": "our DFT code", "known_error": "On alloys and other crystals with few anions or none in our tests, it missed measured formation enthalpies by 0.05 eV per atom and volumes by 1.5% on average. Its competing phases and elements may have used any of our builds. Put on one zero, their energies agreed within 0.13 meV per atom in nine of ten, but about one magnetic run in fifty ended in another state."}, "notes": ["A learned potential took the relaxation's first steps, and DFT finished it. No distortion of lower symmetry was looked for, except any that an order of spins or orbitals brings, so the crystal may be unstable against one.", "The values with spin–orbit coupling rest on a further run, with no atom moved. All the others leave it out. In our tests on six compounds, our DFT code and VASP differed by 0.01 eV per atom on average in the coupling's effect on the formation energy.", "The hull is built from a list of measured and predicted phases of these elements, in the same method. Most of those were relaxed by a learned potential and then loosely by DFT, which in a few left the potential's cell as it was.", "In our tests the cohesive energies of 22 transition metals missed by 0.4 eV per atom on average, and a compound carries its elements' errors in proportion.", "The states at the Fermi level are averaged over about 0.1 eV.", "A label such as La1 counts that element's sites, in the structure's order.", "The formation energy is relative to double hcp La, fcc Pt and fcc Au.", "Our list of phases has no other structure of this formula, so none was compared."], "values": {"formation_energy_eV_per_atom": -1.176, "energy_above_hull_meV_per_atom": 5, "cohesive_energy_eV_per_atom": 5.7, "band_gap_eV": 0.0, "states_at_fermi_level_per_eV_per_atom": 0.78, "unenhanced_sommerfeld_coefficient_mJ_per_K2_per_mol_of_atoms": 1.84, "density_g_per_cm3": 10.73, "volume_Å3_per_atom": 25.88, "magnetic_order": "none", "formation_energy_with_spin_orbit_eV_per_atom": -1.156, "band_gap_with_spin_orbit_eV": 0.0, "states_at_fermi_level_with_spin_orbit_per_eV_per_atom": 0.75, "dimensions_of_bonding": 3, "is_polar": true, "nearest_neighbours_Å": {"La–Pt": 2.97, "Pt–Au": 3.05}, "neighbours": {"La1": "3 Pt (1 at 3.03 and 2 at 3.22 Å), 4 Au at 3.11 Å and 8 La (2 at 3.88, 2 at 4.00 and 4 at 4.05 Å)", "La2": "5 Pt (1 at 2.97 and 4 at 3.12 Å), 2 Au at 3.26 Å and 8 La (2 at 3.88, 4 at 3.94 and 2 at 4.00 Å)", "La3": "7 Pt (1 at 3.06, 4 at 3.10 and 2 at 3.24 Å) and 8 La (2 at 3.73, 4 at 3.94 and 2 at 4.00 Å)", "La4": "6 Pt (4 at 3.08 and 2 at 3.15 Å), 1 Au at 3.19 Å and 8 La (2 at 3.73, 2 at 4.00 and 4 at 4.05 Å)", "Pt1": "7 La (1 at 3.03, 4 at 3.08 and 2 at 3.24 Å) and 2 Pt at 3.10 Å", "Pt2": "7 La (1 at 2.97, 4 at 3.10 and 2 at 3.15 Å) and 2 Pt at 3.10 Å", "Pt3": "2 Au at 3.05 Å and 7 La (1 at 3.06, 4 at 3.12 and 2 at 3.22 Å)", "Au": "2 Pt at 3.05 Å and 7 La (4 at 3.11, 1 at 3.19 and 2 at 3.26 Å)"}, "lowest_mixture_of_other_formulas": [{"formula": "LaPt", "space_group": "Cmcm", "share_of_atoms": 0.5, "formation_energy_eV_per_atom": -1.273, "structure_is_from": "the Materials Project"}, {"formula": "La2PtAu", "space_group": "Pmma", "share_of_atoms": 0.5, "formation_energy_eV_per_atom": -1.089, "structure_is_from": "our own calculations"}], "energy_above_that_mixture_meV_per_atom": 5}, "structure": {"cell": {"a": 4.001, "b": 4.636, "c": 11.161}, "sites": [["La", "1a", 0, 0, 0], ["La", "1b", 0, 0.5, 0.2784], ["La", "1c", 0.5, 0, 0.5002], ["La", "1d", 0.5, 0.5, 0.7625], ["Pt", "1a", 0, 0, 0.7288], ["Pt", "1b", 0, 0.5, 0.5441], ["Pt", "1c", 0.5, 0, 0.2264], ["Au", "1d", 0.5, 0.5, 0.0483]], "relaxed_in": "r²SCAN", "before_relaxation": {"source": "a calculated one from the Alexandria database", "space_group": "Pmm2", "cell": {"a": 3.986, "b": 4.665, "c": 11.219}, "sites": [["La", "1a", 0, 0, 0], ["La", "1b", 0, 0.5, 0.2793], ["La", "1c", 0.5, 0, 0.5007], ["La", "1d", 0.5, 0.5, 0.7641], ["Pt", "1a", 0, 0, 0.7307], ["Pt", "1b", 0, 0.5, 0.5446], ["Pt", "1c", 0.5, 0, 0.2279], ["Au", "1d", 0.5, 0.5, 0.049]]}}, "notes_on_the_results": {"notes": ["The relaxed crystal is itself among the listed phases, one from Alexandria.", "No lower state came from starting with parallel or opposed spins."]}, "run_times": {"relaxation_and_ground_state": ["The learned potential PET-MAD, first guess at the structure, which DFT may not use (8 atoms): 16 s on 4 vCPUs (Intel Xeon).", "Our DFT code, r²SCAN single point, 22 runs (8 atoms): from 22 s (180 k-points, light settings) to 46 s (180 k-points, spin-polarised, light settings) on 4 vCPUs (AMD EPYC), summing to 14 min.", "Our DFT code, r²SCAN relaxation (8 atoms, 192 k-points, 5 steps): 16 s on 16 vCPUs (AMD EPYC).", "Our DFT code, r²SCAN single point with band energies (8 atoms, 210 k-points, bands at 197 k-points): 16 s on 16 vCPUs (AMD EPYC).", "Our DFT code, r²SCAN single point with density of states (8 atoms, 147 k-points, 1,176-point k-mesh for the density of states): 16 s on 16 vCPUs (AMD EPYC).", "Our DFT code, r²SCAN+SOC single point with density of states (8 atoms, 147 k-points, 1,176-point k-mesh for the density of states): 90 s on 16 vCPUs (AMD EPYC).", "Together these used 92 vCPU-minutes."]}}